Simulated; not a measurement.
{"formula": "YAl2N3", "space_group": "Cmc2_1", "property": "second-order optical susceptibility", "method": {"name": "r²SCAN perturbation theory to third order, for the electrons at low frequency with the ions held", "program": "The DFT code, with our own scripts for the figures over directions", "known_error": "In our tests on 17 crystals with gaps over 1.5 eV in r²SCAN, a main entry was typically 15% from the one measured with infrared light and at worst 3 times it, in NaNO₂, and small entries were far rougher."}, "notes": ["The response has local fields but no excitons, and keeps r²SCAN's own gap, which is about 2.6 eV on its k-mesh, though a mesh can miss the band edges.", "d is half of χ⁽²⁾, in Voigt's notation with x, y and z along a, b and c. Symmetry, and Kleinman's at low frequency, gives the entries that aren't listed, and all change sign in the inverted crystal.", "A powder's d is Kurtz and Perry's root mean square over orientations, which ignores phase matching. The largest d is a size, without its sign.", "The remaining notes are on the crystal's structure and ground state.", "The gap in r²SCAN is typically 20 to 30% too narrow, by our tests."], "structure": {"cell": {"a": 10.126, "b": 5.737, "c": 5.126}, "sites": [["Y", "4a", 0, 0.1934, 0], ["Al", "8b", 0.1756, 0.3348, 0.4737], ["N", "4a", 0, 0.2114, 0.5281], ["N", "8b", 0.1942, 0.3622, 0.1092]], "relaxed_in": "r²SCAN", "starting_structure": "a calculated one from the Materials Project"}, "values": {"powder_d_pm_per_V": 2.61, "largest_d_with_pump_and_harmonic_polarised_alike_pm_per_V": 3.5, "light_polarised_for_that_d": "along c", "d_pm_per_V": {"d33": -3.5, "d31": 2.92, "d32": 2.43}, "refractive_indices_for_light_polarised": {"along a": 2.265, "along b": 2.237, "along c": 2.241}, "miller_ratio_pm_per_V": 0.039}, "ground_state": {"method": "r²SCAN", "program": "dft", "energy_above_hull_meV_per_atom": 99, "magnetic_order": "none"}, "notes_on_the_results": {"notes": ["Miller's ratio is the powder's d over the cube of the mean linear susceptibility. The run bounds its own numerical error at 0.02 pm/V in an entry of d."]}, "run_times": {"this_property": ["r²SCAN DFPT Raman tensors and χ⁽²⁾ with their ground state (12 atoms, 80 k-points, further k-points of its own for the field's response): 36 s on 16 vCPUs (AMD EPYC)."]}}